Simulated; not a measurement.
{"series": "ZrO2 with 2 X on cation sites, in a cell of 32 formula units, as a (001) film at -1% strain", "what_changes": "the element X", "about": "These values are gathered from the members' own records, and the series may have further members that aren't given here. A pair of members is compared in the methods that have both. The methods disagree on it if two put it in opposite orders, each by more than any stated margin, and it's otherwise too close to tell if one is within that margin. Signs are counted likewise. A percentage is null where the mean size is within the margin. Agreement between methods doesn't show that they're right.", "quantities": [{"quantity": "the monoclinic (P2₁/c) phase's energy over that of the polar phase in the film's named orientation, in meV per formula unit", "methods_and_checks": ["DFT, from structures that the learned potential PET-MAD proposed. Each semilocal functional has its own relaxations, and any other method is a single point on those of r²SCAN+rVV10. A film is a bulk cell, strained from its own composition's stress-free polar phase. This phase takes its lowest orientation on that plane in r²SCAN+rVV10, while the polar one that it's set against isn't turned. The other methods mostly keep that orientation, which needn't be their lowest. The nearest checks against measurements follow, for r²SCAN+rVV10. The tetragonal phase's energy over the monoclinic's at 0 K, against the heats of that change in hot HfO2 and ZrO2: 28% too high on 2 values (mark 30%); the change is 98% off. This missed our marks. Whether the dopants with which one lab found a high remanent polarisation (Y, La, Sr, Ba, Nd, Sm and Er) favour polar over monoclinic HfO2, at 6.25%, more than those with a low one (Al, Ga, In, Mg, Co and Ni): 42 of 42 pairs go the right way. This met our marks. The order within either group wasn't tested. Which way HfO2's phases move with more Y, Sr, Ba, Mg or Ce, against experiment: 5 of 6 go the right way. This met our marks. The wrong one is Mg's."], "members": [{"member": "Si", "note": "The polar phase isn't kept in r²SCAN. Its own record lists a doubt. The cell that is listed as the monoclinic phase is strongly distorted, and lies 29% of the way to the tetragonal phase.", "PBEsol": -27.3, "LDA": -15.6, "HSE06": -45.3}, {"member": "Ge", "r²SCAN+rVV10": -19.1, "r²SCAN": -29.2, "PBEsol": -37.1, "LDA": -28.0, "HSE06": -39.0}, {"member": "Ce", "r²SCAN+rVV10": -12.9, "r²SCAN": -27.4, "PBEsol": -29.7, "LDA": -15.4, "HSE06": -37.7}, {"member": "Ti", "r²SCAN+rVV10": -31.2, "r²SCAN": -44.3, "PBEsol": -47.9, "LDA": -35.5, "HSE06": -53.4}]}, {"quantity": "the tetragonal (P4₂/nmc) phase's energy over that of the polar phase in the film's named orientation, in meV per formula unit", "methods_and_checks": ["DFT, from structures that the learned potential PET-MAD proposed. Each semilocal functional has its own relaxations, and any other method is a single point on those of r²SCAN+rVV10. A film is a bulk cell, strained from its own composition's stress-free polar phase. This phase takes its lowest orientation on that plane in r²SCAN+rVV10, while the polar one that it's set against isn't turned. The other methods mostly keep that orientation, which needn't be their lowest. The nearest checks against measurements follow, for r²SCAN+rVV10. The tetragonal phase's energy over the monoclinic's at 0 K, against the heats of that change in hot HfO2 and ZrO2: 28% too high on 2 values (mark 30%); the change is 98% off. This missed our marks. Whether the dopants with which one lab found a high remanent polarisation (Y, La, Sr, Ba, Nd, Sm and Er) favour polar over monoclinic HfO2, at 6.25%, more than those with a low one (Al, Ga, In, Mg, Co and Ni): 42 of 42 pairs go the right way. This met our marks. The order within either group wasn't tested. Which way HfO2's phases move with more Y, Sr, Ba, Mg or Ce, against experiment: 5 of 6 go the right way. This met our marks. The wrong one is Mg's."], "members": [{"member": "Si", "note": "The polar phase isn't kept in r²SCAN. Its own record lists a doubt. The cell that is listed as tetragonal is so only on average. It has distorted with the cell's own period, and only 53% of the Hf and Zr that could have eight bonds keep them. An undistorted tetragonal phase would lie higher.", "r²SCAN+rVV10": -44.0, "PBEsol": -36.0, "LDA": -48.6, "HSE06": -37.8}, {"member": "Ge", "r²SCAN+rVV10": -16.9, "r²SCAN": -12.4, "PBEsol": -12.5, "LDA": -28.0, "HSE06": -12.6}, {"member": "Ce", "r²SCAN+rVV10": 14.6, "r²SCAN": 19.5, "PBEsol": 12.4, "LDA": -4.8, "HSE06": 20.6}, {"member": "Ti", "r²SCAN+rVV10": 19.3, "r²SCAN": 21.0, "PBEsol": 19.9, "LDA": 8.4, "HSE06": 19.6}], "agreement": {"margin": 2.0, "all methods": {"on_each_member's_sign": {"agree": 3, "disagree": 1}, "on_each_pair's_order": {"agree": 5, "disagree": 0, "too_close_to_tell": 1}}, "PBEsol against r²SCAN+rVV10": {"on_each_member's_sign": {"agree": 4, "disagree": 0}, "on_each_pair's_order": {"agree": 6, "disagree": 0}, "mean_difference": 2.7, "mean_absolute_difference_as_percent_of_the_mean_size": 16.0, "mean_absolute_difference_in_changes_between_members_as_percent_of_their_mean_size": 15.5}, "LDA against r²SCAN+rVV10": {"on_each_member's_sign": {"agree": 3, "disagree": 1}, "on_each_pair's_order": {"agree": 6, "disagree": 0}, "mean_difference": -11.5, "mean_absolute_difference_as_percent_of_the_mean_size": 48.5, "mean_absolute_difference_in_changes_between_members_as_percent_of_their_mean_size": 20.1}, "HSE06 against r²SCAN+rVV10": {"on_each_member's_sign": {"agree": 4, "disagree": 0}, "on_each_pair's_order": {"agree": 5, "disagree": 0, "too_close_to_tell": 1}, "mean_difference": 4.2, "mean_absolute_difference_as_percent_of_the_mean_size": 17.7, "mean_absolute_difference_in_changes_between_members_as_percent_of_their_mean_size": 8.8}, "r²SCAN against r²SCAN+rVV10": {"on_each_member's_sign": {"agree": 3, "disagree": 0}, "on_each_pair's_order": {"agree": 2, "disagree": 0, "too_close_to_tell": 1}, "mean_difference": 3.7, "mean_absolute_difference_as_percent_of_the_mean_size": 21.9, "mean_absolute_difference_in_changes_between_members_as_percent_of_their_mean_size": 8.8}}}, {"quantity": "the best-oriented polar phase's energy over that of the polar phase in the film's named orientation, in meV per formula unit", "methods_and_checks": ["DFT, from structures that the learned potential PET-MAD proposed. Each semilocal functional has its own relaxations, and any other method is a single point on those of r²SCAN+rVV10. A film is a bulk cell, strained from its own composition's stress-free polar phase. This phase takes its lowest orientation on that plane in r²SCAN+rVV10, while the polar one that it's set against isn't turned. The other methods mostly keep that orientation, which needn't be their lowest. The nearest checks against measurements follow, for r²SCAN+rVV10. The tetragonal phase's energy over the monoclinic's at 0 K, against the heats of that change in hot HfO2 and ZrO2: 28% too high on 2 values (mark 30%); the change is 98% off. This missed our marks. Whether the dopants with which one lab found a high remanent polarisation (Y, La, Sr, Ba, Nd, Sm and Er) favour polar over monoclinic HfO2, at 6.25%, more than those with a low one (Al, Ga, In, Mg, Co and Ni): 42 of 42 pairs go the right way. This met our marks. The order within either group wasn't tested. Which way HfO2's phases move with more Y, Sr, Ba, Mg or Ce, against experiment: 5 of 6 go the right way. This met our marks. The wrong one is Mg's."], "members": [{"member": "Si", "note": "The polar phase isn't kept in r²SCAN. Its own record lists a doubt. In r²SCAN, the best-oriented polar phase distorted past our own limits for counting it as that phase.", "r²SCAN+rVV10": 0.0, "PBEsol": 0.0, "LDA": 0.0, "HSE06": 0.0}, {"member": "Ge", "r²SCAN+rVV10": 0.0, "r²SCAN": 0.0, "PBEsol": 0.0, "LDA": 0.0, "HSE06": 0.0}, {"member": "Ce", "r²SCAN+rVV10": 0.0, "r²SCAN": 0.0, "PBEsol": 0.0, "LDA": 0.0, "HSE06": 0.0}, {"member": "Ti", "r²SCAN+rVV10": 0.0, "r²SCAN": 0.0, "PBEsol": 0.0, "LDA": 0.0, "HSE06": 0.0}], "agreement": {"margin": 2.0, "all methods": {"on_each_member's_sign": {"agree": 0, "disagree": 0, "too_close_to_tell": 4}, "on_each_pair's_order": {"agree": 0, "disagree": 0, "too_close_to_tell": 6}}, "PBEsol against r²SCAN+rVV10": {"on_each_member's_sign": {"agree": 0, "disagree": 0, "too_close_to_tell": 4}, "on_each_pair's_order": {"agree": 0, "disagree": 0, "too_close_to_tell": 6}, "mean_difference": 0.0, "mean_absolute_difference_as_percent_of_the_mean_size": null, "mean_absolute_difference_in_changes_between_members_as_percent_of_their_mean_size": null}, "LDA against r²SCAN+rVV10": {"on_each_member's_sign": {"agree": 0, "disagree": 0, "too_close_to_tell": 4}, "on_each_pair's_order": {"agree": 0, "disagree": 0, "too_close_to_tell": 6}, "mean_difference": 0.0, "mean_absolute_difference_as_percent_of_the_mean_size": null, "mean_absolute_difference_in_changes_between_members_as_percent_of_their_mean_size": null}, "HSE06 against r²SCAN+rVV10": {"on_each_member's_sign": {"agree": 0, "disagree": 0, "too_close_to_tell": 4}, "on_each_pair's_order": {"agree": 0, "disagree": 0, "too_close_to_tell": 6}, "mean_difference": 0.0, "mean_absolute_difference_as_percent_of_the_mean_size": null, "mean_absolute_difference_in_changes_between_members_as_percent_of_their_mean_size": null}, "r²SCAN against r²SCAN+rVV10": {"on_each_member's_sign": {"agree": 0, "disagree": 0, "too_close_to_tell": 3}, "on_each_pair's_order": {"agree": 0, "disagree": 0, "too_close_to_tell": 3}, "mean_difference": 0.0, "mean_absolute_difference_as_percent_of_the_mean_size": null, "mean_absolute_difference_in_changes_between_members_as_percent_of_their_mean_size": null}}}, {"quantity": "the polar phase's gap, in eV", "methods_and_checks": ["DFT, from structures that the learned potential PET-MAD proposed. Each semilocal functional has its own relaxations, and any other method is a single point on those of r²SCAN+rVV10. A film is a bulk cell, strained from its own composition's stress-free polar phase. The gap counts a defect's level. The nearest checks against measurements follow. The HSE06 gap, against a film of Hf0.5Zr0.5O2: 6% too high on 1 value (mark 10%). This met our marks."], "members": [{"member": "Si", "note": "The polar phase isn't kept in r²SCAN.", "r²SCAN+rVV10": 4.23, "PBEsol": 3.71, "LDA": 3.71, "HSE06": 5.36}, {"member": "Ge", "r²SCAN+rVV10": 4.27, "r²SCAN": 4.29, "PBEsol": 3.63, "LDA": 3.65, "HSE06": 5.41}, {"member": "Ce", "r²SCAN+rVV10": 2.42, "r²SCAN": 2.38, "PBEsol": 2.13, "LDA": 2.19, "HSE06": 4.04}, {"member": "Ti", "r²SCAN+rVV10": 3.43, "r²SCAN": 3.42, "PBEsol": 3.04, "LDA": 3.06, "HSE06": 4.71}], "agreement": {"margin": 0.03, "all methods": {"on_each_member's_sign": {"agree": 4, "disagree": 0}, "on_each_pair's_order": {"agree": 5, "disagree": 1}}, "PBEsol against r²SCAN+rVV10": {"on_each_member's_sign": {"agree": 4, "disagree": 0}, "on_each_pair's_order": {"agree": 5, "disagree": 1}, "mean_difference": -0.46, "mean_absolute_difference_as_percent_of_the_mean_size": 12.8, "mean_absolute_difference_in_changes_between_members_as_percent_of_their_mean_size": 18.6}, "LDA against r²SCAN+rVV10": {"on_each_member's_sign": {"agree": 4, "disagree": 0}, "on_each_pair's_order": {"agree": 5, "disagree": 1}, "mean_difference": -0.435, "mean_absolute_difference_as_percent_of_the_mean_size": 12.1, "mean_absolute_difference_in_changes_between_members_as_percent_of_their_mean_size": 20.8}, "HSE06 against r²SCAN+rVV10": {"on_each_member's_sign": {"agree": 4, "disagree": 0}, "on_each_pair's_order": {"agree": 6, "disagree": 0}, "mean_difference": 1.29, "mean_absolute_difference_as_percent_of_the_mean_size": 36.0, "mean_absolute_difference_in_changes_between_members_as_percent_of_their_mean_size": 25.4}, "r²SCAN against r²SCAN+rVV10": {"on_each_member's_sign": {"agree": 3, "disagree": 0}, "on_each_pair's_order": {"agree": 3, "disagree": 0}, "mean_difference": -0.01, "mean_absolute_difference_as_percent_of_the_mean_size": 0.7, "mean_absolute_difference_in_changes_between_members_as_percent_of_their_mean_size": 3.2}}}, {"quantity": "the barrier to uniform reversal by the tetragonal structure, in meV per formula unit", "methods_and_checks": ["DFT, from structures that the learned potential PET-MAD proposed. Each semilocal functional has its own relaxations, and any other method is a single point on those of r²SCAN+rVV10. A film is a bulk cell, strained from its own composition's stress-free polar phase. A barrier is its top over the starting state, so it leaves out the larger climb from any lower structure on the way. Barriers have no measured values. The nearest checks against measurements follow, for r²SCAN+rVV10. The steepest slope of a uniform reversal's energy against its polarisation, on the route where it's least, against the coercive fields along c of (111) HfO2 films with Ce, Y or Zr: 7.7 times as large on 5 values (mark 50%). This missed our marks. Films switch by nuclei and moving walls."], "members": [{"member": "Si", "note": "The polar phase isn't kept in r²SCAN.", "r²SCAN+rVV10": 31.6, "PBEsol": 31.1, "LDA": 29.4, "HSE06": 30.3}, {"member": "Ge", "r²SCAN+rVV10": 24.6, "r²SCAN": 23.2, "PBEsol": 24.8, "LDA": 23.3, "HSE06": 21.4}, {"member": "Ce", "r²SCAN+rVV10": 34.5, "r²SCAN": 34.0, "PBEsol": 31.7, "LDA": 27.0, "HSE06": 32.6}, {"member": "Ti", "r²SCAN+rVV10": 43.3, "r²SCAN": 42.2, "PBEsol": 42.1, "LDA": 40.4, "HSE06": 38.8}], "agreement": {"margin": 2.0, "all methods": {"on_each_member's_sign": {"agree": 4, "disagree": 0}, "on_each_pair's_order": {"agree": 5, "disagree": 1}}, "PBEsol against r²SCAN+rVV10": {"on_each_member's_sign": {"agree": 4, "disagree": 0}, "on_each_pair's_order": {"agree": 5, "disagree": 0, "too_close_to_tell": 1}, "mean_difference": -1.07, "mean_absolute_difference_as_percent_of_the_mean_size": 3.5, "mean_absolute_difference_in_changes_between_members_as_percent_of_their_mean_size": 16.4}, "LDA against r²SCAN+rVV10": {"on_each_member's_sign": {"agree": 4, "disagree": 0}, "on_each_pair's_order": {"agree": 5, "disagree": 1}, "mean_difference": -3.48, "mean_absolute_difference_as_percent_of_the_mean_size": 10.4, "mean_absolute_difference_in_changes_between_members_as_percent_of_their_mean_size": 32.7}, "HSE06 against r²SCAN+rVV10": {"on_each_member's_sign": {"agree": 4, "disagree": 0}, "on_each_pair's_order": {"agree": 6, "disagree": 0}, "mean_difference": -2.73, "mean_absolute_difference_as_percent_of_the_mean_size": 8.1, "mean_absolute_difference_in_changes_between_members_as_percent_of_their_mean_size": 18.5}, "r²SCAN against r²SCAN+rVV10": {"on_each_member's_sign": {"agree": 3, "disagree": 0}, "on_each_pair's_order": {"agree": 3, "disagree": 0}, "mean_difference": -1.0, "mean_absolute_difference_as_percent_of_the_mean_size": 2.9, "mean_absolute_difference_in_changes_between_members_as_percent_of_their_mean_size": 4.8}}}, {"quantity": "the barrier to uniform reversal across the cation planes, in meV per formula unit", "methods_and_checks": ["DFT, from structures that the learned potential PET-MAD proposed. Each semilocal functional has its own relaxations, and any other method is a single point on those of r²SCAN+rVV10. A film is a bulk cell, strained from its own composition's stress-free polar phase. A barrier is its top over the starting state, so it leaves out the larger climb from any lower structure on the way. Barriers have no measured values. The nearest checks against measurements follow, for r²SCAN+rVV10. The steepest slope of a uniform reversal's energy against its polarisation, on the route where it's least, against the coercive fields along c of (111) HfO2 films with Ce, Y or Zr: 7.7 times as large on 5 values (mark 50%). This missed our marks. Films switch by nuclei and moving walls."], "members": [{"member": "Si", "note": "The polar phase isn't kept in r²SCAN.", "r²SCAN+rVV10": 163.7, "PBEsol": 164.4, "LDA": 145.5, "HSE06": 193.8}, {"member": "Ge", "r²SCAN+rVV10": 135.9, "r²SCAN": 153.5, "PBEsol": 136.7, "LDA": 129.5, "HSE06": 175.3}, {"member": "Ce", "r²SCAN+rVV10": 127.5, "r²SCAN": 139.4, "PBEsol": 131.3, "LDA": 128.0, "HSE06": 159.2}, {"member": "Ti", "r²SCAN+rVV10": 113.6, "r²SCAN": 125.4, "PBEsol": 117.7, "LDA": 115.3, "HSE06": 143.8}], "agreement": {"margin": 2.0, "all methods": {"on_each_member's_sign": {"agree": 4, "disagree": 0}, "on_each_pair's_order": {"agree": 5, "disagree": 0, "too_close_to_tell": 1}}, "PBEsol against r²SCAN+rVV10": {"on_each_member's_sign": {"agree": 4, "disagree": 0}, "on_each_pair's_order": {"agree": 6, "disagree": 0}, "mean_difference": 2.35, "mean_absolute_difference_as_percent_of_the_mean_size": 1.7, "mean_absolute_difference_in_changes_between_members_as_percent_of_their_mean_size": 8.3}, "LDA against r²SCAN+rVV10": {"on_each_member's_sign": {"agree": 4, "disagree": 0}, "on_each_pair's_order": {"agree": 5, "disagree": 0, "too_close_to_tell": 1}, "mean_difference": -5.6, "mean_absolute_difference_as_percent_of_the_mean_size": 5.0, "mean_absolute_difference_in_changes_between_members_as_percent_of_their_mean_size": 42.0}, "HSE06 against r²SCAN+rVV10": {"on_each_member's_sign": {"agree": 4, "disagree": 0}, "on_each_pair's_order": {"agree": 6, "disagree": 0}, "mean_difference": 32.9, "mean_absolute_difference_as_percent_of_the_mean_size": 24.3, "mean_absolute_difference_in_changes_between_members_as_percent_of_their_mean_size": 18.5}, "r²SCAN against r²SCAN+rVV10": {"on_each_member's_sign": {"agree": 3, "disagree": 0}, "on_each_pair's_order": {"agree": 3, "disagree": 0}, "mean_difference": 13.8, "mean_absolute_difference_as_percent_of_the_mean_size": 11.0, "mean_absolute_difference_in_changes_between_members_as_percent_of_their_mean_size": 26.0}}}, {"quantity": "the barrier on the lowest free path found, in meV per formula unit", "methods_and_checks": ["DFT, from structures that the learned potential PET-MAD proposed. Each semilocal functional has its own relaxations, and any other method is a single point on those of r²SCAN+rVV10. A film is a bulk cell, strained from its own composition's stress-free polar phase. A barrier is its top over the starting state, so it leaves out the larger climb from any lower structure on the way. On a free path the rows of atoms needn't reverse in step, so its barrier depends on the cell's size. The main method is r²SCAN+rVV10. The other methods have only the saddle that is highest in the main one. Barriers have no measured values. The nearest checks against measurements follow, for r²SCAN+rVV10. The steepest slope of a uniform reversal's energy against its polarisation, on the route where it's least, against the coercive fields along c of (111) HfO2 films with Ce, Y or Zr: 7.7 times as large on 5 values (mark 50%). This missed our marks. Films switch by nuclei and moving walls."], "members": [{"member": "Si", "note": "The polar phase isn't kept in r²SCAN. Its own record lists a doubt. In PET-MAD the free path passes through a structure 37 meV per formula unit below both polar states. The barrier that is given counts from the start, and the climb out of that structure is larger.", "r²SCAN+rVV10": 3.7, "PBEsol": 1.3, "LDA": 0.3, "HSE06": 5.9}, {"member": "Ge", "note": "Its own record lists a doubt. In PET-MAD the free path passes through a structure 14 meV per formula unit below both polar states. The barrier that is given counts from the start, and the climb out of that structure is larger.", "r²SCAN+rVV10": 6.9, "r²SCAN": 6.4, "PBEsol": 9.1, "LDA": 6.3, "HSE06": 5.2}, {"member": "Ce", "r²SCAN+rVV10": 31.7, "r²SCAN": 31.5, "PBEsol": 29.1, "LDA": 24.0, "HSE06": 30.3}, {"member": "Ti", "note": "Its own record lists a doubt. In PET-MAD the free path passes through a structure 43 meV per formula unit below both polar states. The barrier that is given counts from the start, and the climb out of that structure is larger.", "r²SCAN+rVV10": 29.8, "r²SCAN": 32.2, "PBEsol": 28.8, "LDA": 29.7, "HSE06": 35.8}], "agreement": {"margin": 2.0, "all methods": {"on_each_member's_sign": {"agree": 3, "disagree": 0, "too_close_to_tell": 1}, "on_each_pair's_order": {"agree": 4, "disagree": 0, "too_close_to_tell": 2}}, "PBEsol against r²SCAN+rVV10": {"on_each_member's_sign": {"agree": 3, "disagree": 0, "too_close_to_tell": 1}, "on_each_pair's_order": {"agree": 5, "disagree": 0, "too_close_to_tell": 1}, "mean_difference": -0.95, "mean_absolute_difference_as_percent_of_the_mean_size": 11.4, "mean_absolute_difference_in_changes_between_members_as_percent_of_their_mean_size": 14.8}, "LDA against r²SCAN+rVV10": {"on_each_member's_sign": {"agree": 3, "disagree": 0, "too_close_to_tell": 1}, "on_each_pair's_order": {"agree": 5, "disagree": 0, "too_close_to_tell": 1}, "mean_difference": -2.95, "mean_absolute_difference_as_percent_of_the_mean_size": 16.4, "mean_absolute_difference_in_changes_between_members_as_percent_of_their_mean_size": 23.9}, "HSE06 against r²SCAN+rVV10": {"on_each_member's_sign": {"agree": 4, "disagree": 0}, "on_each_pair's_order": {"agree": 4, "disagree": 0, "too_close_to_tell": 2}, "mean_difference": 1.27, "mean_absolute_difference_as_percent_of_the_mean_size": 15.7, "mean_absolute_difference_in_changes_between_members_as_percent_of_their_mean_size": 25.0}, "r²SCAN against r²SCAN+rVV10": {"on_each_member's_sign": {"agree": 3, "disagree": 0}, "on_each_pair's_order": {"agree": 2, "disagree": 0, "too_close_to_tell": 1}, "mean_difference": 0.567, "mean_absolute_difference_as_percent_of_the_mean_size": 4.5, "mean_absolute_difference_in_changes_between_members_as_percent_of_their_mean_size": 11.7}}}, {"quantity": "the polarisation that reverses by the tetragonal structure, in μC/cm²", "methods_and_checks": ["DFT, from structures that the learned potential PET-MAD proposed. Each semilocal functional has its own relaxations, and any other method is a single point on those of r²SCAN+rVV10. A film is a bulk cell, strained from its own composition's stress-free polar phase. The nearest checks against measurements follow, for r²SCAN+rVV10. The polarisation by the tetragonal route, against spontaneous ones inferred from Y-doped HfO2 films: 12% off on 3 values (mark 20%). This met our marks. That polarisation, against √3 times the remanent one of (111) HfO2 films with Ce, Y or Zr: 2.1 times as large on 5 values (mark 20%); the changes are 46% off; 2 of 2 go the right way. This missed our marks. A remanent value counts only the part of a film that is polar and switches."], "members": [{"member": "Si", "note": "The polar phase isn't kept in r²SCAN.", "r²SCAN+rVV10": 46.9, "PBEsol": 48.0, "LDA": 49.9}, {"member": "Ge", "r²SCAN+rVV10": 47.6, "r²SCAN": 45.0, "PBEsol": 48.9, "LDA": 51.0}, {"member": "Ce", "r²SCAN+rVV10": 54.1, "r²SCAN": 52.4, "PBEsol": 54.4, "LDA": 55.5}, {"member": "Ti", "r²SCAN+rVV10": 57.3, "r²SCAN": 54.6, "PBEsol": 58.1, "LDA": 60.1}], "agreement": {"margin": 0.3, "all methods": {"on_each_member's_sign": {"agree": 4, "disagree": 0}, "on_each_pair's_order": {"agree": 6, "disagree": 0}}, "PBEsol against r²SCAN+rVV10": {"on_each_member's_sign": {"agree": 4, "disagree": 0}, "on_each_pair's_order": {"agree": 6, "disagree": 0}, "mean_difference": 0.875, "mean_absolute_difference_as_percent_of_the_mean_size": 1.7, "mean_absolute_difference_in_changes_between_members_as_percent_of_their_mean_size": 8.8}, "LDA against r²SCAN+rVV10": {"on_each_member's_sign": {"agree": 4, "disagree": 0}, "on_each_pair's_order": {"agree": 6, "disagree": 0}, "mean_difference": 2.65, "mean_absolute_difference_as_percent_of_the_mean_size": 5.1, "mean_absolute_difference_in_changes_between_members_as_percent_of_their_mean_size": 16.4}, "r²SCAN against r²SCAN+rVV10": {"on_each_member's_sign": {"agree": 3, "disagree": 0}, "on_each_pair's_order": {"agree": 3, "disagree": 0}, "mean_difference": -2.33, "mean_absolute_difference_as_percent_of_the_mean_size": 4.4, "mean_absolute_difference_in_changes_between_members_as_percent_of_their_mean_size": 10.3}}}, {"quantity": "the polarisation that reverses across the cation planes, in μC/cm²", "methods_and_checks": ["DFT, from structures that the learned potential PET-MAD proposed. Each semilocal functional has its own relaxations, and any other method is a single point on those of r²SCAN+rVV10. A film is a bulk cell, strained from its own composition's stress-free polar phase. The nearest checks against measurements follow, for r²SCAN+rVV10. The polarisation by the tetragonal route, against spontaneous ones inferred from Y-doped HfO2 films: 12% off on 3 values (mark 20%). This met our marks. That polarisation, against √3 times the remanent one of (111) HfO2 films with Ce, Y or Zr: 2.1 times as large on 5 values (mark 20%); the changes are 46% off; 2 of 2 go the right way. This missed our marks. A remanent value counts only the part of a film that is polar and switches."], "members": [{"member": "Si", "note": "The polar phase isn't kept in r²SCAN.", "r²SCAN+rVV10": 80.1, "PBEsol": 79.1, "LDA": 79.6}, {"member": "Ge", "r²SCAN+rVV10": 75.4, "r²SCAN": 77.3, "PBEsol": 74.7, "LDA": 74.7}, {"member": "Ce", "r²SCAN+rVV10": 67.5, "r²SCAN": 68.6, "PBEsol": 67.8, "LDA": 68.5}, {"member": "Ti", "r²SCAN+rVV10": 66.1, "r²SCAN": 68.0, "PBEsol": 65.8, "LDA": 65.8}], "agreement": {"margin": 0.3, "all methods": {"on_each_member's_sign": {"agree": 4, "disagree": 0}, "on_each_pair's_order": {"agree": 6, "disagree": 0}}, "PBEsol against r²SCAN+rVV10": {"on_each_member's_sign": {"agree": 4, "disagree": 0}, "on_each_pair's_order": {"agree": 6, "disagree": 0}, "mean_difference": -0.425, "mean_absolute_difference_as_percent_of_the_mean_size": 0.8, "mean_absolute_difference_in_changes_between_members_as_percent_of_their_mean_size": 8.6}, "LDA against r²SCAN+rVV10": {"on_each_member's_sign": {"agree": 4, "disagree": 0}, "on_each_pair's_order": {"agree": 6, "disagree": 0}, "mean_difference": -0.125, "mean_absolute_difference_as_percent_of_the_mean_size": 0.9, "mean_absolute_difference_in_changes_between_members_as_percent_of_their_mean_size": 10.6}, "r²SCAN against r²SCAN+rVV10": {"on_each_member's_sign": {"agree": 3, "disagree": 0}, "on_each_pair's_order": {"agree": 3, "disagree": 0}, "mean_difference": 1.63, "mean_absolute_difference_as_percent_of_the_mean_size": 2.3, "mean_absolute_difference_in_changes_between_members_as_percent_of_their_mean_size": 8.6}}}]}